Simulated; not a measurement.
{"formula": "Cd2SeS", "space_group": "P-4m2", "property": "point defect", "of": {"defect": "Li on Cd's site"}, "method": {"name": "DD-RSH-CAM supercell at one k-point, with the atoms held where r²SCAN+rVV10 left them after a search in PBEsol, and corrected for its size", "program": "VASP 6.6.1, with our DFT code for the band gap and the permittivities, and pydefect 0.10.1 for the correction", "known_error": "Four deep acceptors' levels were 0.4 to 1.2 eV deeper than measured."}, "notes": ["Charges from +1 to −1 were calculated, in a supercell of 48 atoms whose images lie 11.2 Å apart. There, at one mean-value k-point, away from Γ, VASP relaxed ten defect structures with PBEsol, and then, with r²SCAN+rVV10, the best at each charge that the defect held. A relaxation stops, often at its first step in the second functional, once it is predicted to gain under 4 meV more in the first or 8 meV in the second, and that gain is counted. One that runs out of steps may have up to 50 meV left. The size correction (after Kumagai and Oba) uses a static permittivity of 9.4.", "This Li has no valence electron left to give once the defect's charge is −1, so at +1 the further holes are on the host's atoms. Only the nearest neighbours are listed, so longer bonds may be left out.", "The remaining notes are on the crystal's structure and ground state.", "The gap in r²SCAN+rVV10 is typically 20 to 30% too narrow, by our tests."], "caution": "Some of these results are doubtful; see the notes after them.", "values": {"host_band_gap_eV": 2.27, "stable_charges": [1, -1], "further_charges_may_be_stable": true, "transition_levels": [{"charges": "+1/-1", "above_valence_band_eV": 0.55, "below_conduction_band_eV": 1.71}]}, "structure": {"cell": {"a": 4.226, "c": 5.973}, "sites": [["Cd", "2g", 0, 0.5, 0.2621], ["Se", "1a", 0, 0, 0], ["S", "1c", 0.5, 0.5, 0.5]], "relaxed_in": "r²SCAN+rVV10", "starting_structure": "a calculated one from the Open Quantum Materials Database"}, "ground_state": {"method": "r²SCAN+rVV10", "program": "our DFT code", "energy_above_hull_meV_per_atom": 7, "magnetic_order": "none"}, "notes_on_the_results": {"notes": ["VASP then ran DD-RSH-CAM on three of the defect's structures and on the perfect cell, with the atoms held. Those are the states that were stable in r²SCAN or might become so, and the hybrid hasn't tested any other charge. The valence-band top is the perfect cell's highest level, moved by r²SCAN's step from its k-point to the true top, and the gap of 2.3 eV is DD-RSH-CAM's by our DFT code. DD-RSH-CAM's share of exact exchange falls from 100% at short range to 17% at long range, which is the inverse of the crystal's electronic permittivity, and is half way between at 0.4 Å.", "As the Fermi level rises through the gap, the defect's charge goes from +1 to −1. (+1/−1) lies 0.55 eV above the valence-band top and 1.71 eV below the conduction-band bottom. It takes more than one electron at once (negative U), and there the charge 0 lies 0.47 eV higher by a hydrogen-like estimate.", "Counting from the valence-band top, the study from r²SCAN+rVV10's energies, in HSE06's gap of 1.8 eV, has (0/−1) shallow, about 0.089 eV from the valence-band top by a hydrogen-like model.", "At a charge of −1, it has 2 S at 2.45 Å and 2 Se at 2.53 Å, where Cd had 2 S at 2.55 Å and 2 Se at 2.63 Å. At a charge of +1, it has 2 S at 2.38 to 2.42 Å and 2 Se at 2.41 Å, where Cd had 2 S at 2.55 Å and 2 Se at 2.63 Å, and lies 0.4 Å off the site, and 2 S atoms have moved 1.1 Å off their sites, and two S have formed a bond of 2.11 Å.", "In DD-RSH-CAM some of the charge is in a band at a charge of 0, so that state is left out.", "A charge of 0 came out stable in r²SCAN, and here its energy is only an estimate, so the level that skips it may be false."]}, "run_times": {"this_property": ["Our DFT code, r²SCAN DFPT permittivity and Born charges with their ground state (4 atoms, 216 k-points, 1,000-point k-mesh for the density and further k-points of its own for the field's response): 80 s on 4 vCPUs (AMD EPYC).", "Our DFT code, RPA@r²SCAN dielectric matrix at one q-point with its ground state (4 atoms, 4 k-points, 957 empty bands, 150 eV screening cutoff): 12 s on 16 vCPUs (Intel Xeon).", "Our DFT code, DD-RSH-CAM single point (4 atoms, 245 k-points): 61 s on 16 vCPUs (Intel Xeon).", "Our DFT code, DD-RSH-CAM's screened stand-in single point with band energies (4 atoms, 245 k-points, bands at 1 k-point): 75 s on 16 vCPUs (Intel Xeon).", "Our DFT code, r²SCAN single point, 2 runs (4 atoms): 4 s (96 k-points) and 8 s (392 k-points) on 4 vCPUs (AMD EPYC).", "Our DFT code, r²SCAN single point with band energies, 2 runs (4 atoms, 96 k-points): 6 s (bands at 3 k-points) and 7 s (bands at 78 k-points) on 4 vCPUs (AMD EPYC).", "Our DFT code, HSE06 single point with band energies (4 atoms, 245 k-points, bands at 1 k-point): 75 s on 16 vCPUs (Intel Xeon).", "Our DFT code, r²SCAN single point with band energies (4 atoms, 245 k-points, bands at 4 k-points): 10 s on 4 vCPUs (Intel Xeon).", "Our DFT code, r²SCAN DFPT Γ-point phonons, permittivity and Born charges with their ground state (4 atoms, 216 k-points, 1,000-point k-mesh for the density and further k-points of its own for the field's response): 3.3 min on 4 vCPUs (Intel Xeon).", "pydefect, finite-size charge corrections, 11 runs: 2 to 3 s each on 4 vCPUs, summing to 24 s.", "Its runs, timed or not, include those on the perfect crystal, and the semilocal search for the defect's structures."]}}